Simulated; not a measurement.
{"formula": "Hf2NbFe5B2", "space_group": "P4/mbm", "property": "orbital make-up of the electronic states", "method": {"name": "r²SCAN, with Löwdin's projections of the states", "program": "our DFT code", "known_error": "In our tests on 61 crystals, our DFT code and VASP agreed within 0.05 eV on a centre and 1 point on a share nine times in ten, but another choice of orbitals often changes a share by 10 to 60% of itself, and typically moves a centre by 0.1 eV, or by 0.3 for an early metal's d and 0.7 for a metal's p."}, "notes": ["Our DFT code projects the states on free atoms' orbitals, made orthogonal by Löwdin's method, and our own script averages over energy, so counts and shares are approximate.", "A shell's centre is the mean energy of the middle 80% of its filled states, over all its element's atoms, and its marks are the means around their 10% and 90% points. Its count includes its share of the bonds, so a formally empty shell has one too.", "Energies are from the Fermi level, and states are counted down to −12 eV, or −17 for Hf 5d, Nb 4d and B 2p. A shell may have gaps between its marks, so its centre is a mean and needn't be a level. Weight in a distant band can pull a mark far out, and the centre too.", "Densities of states are of both spins, and are converged to about 5%, except beside narrow peaks and in dips. Those at the Fermi level are averaged over about 0.1 eV, so beside a steep edge they take in its tail.", "The rest of the states lies in shells that aren't named, such as most elements' outer s, or in no orbital, as between the atoms. Most metals' empty p shells aren't projected on, so their neighbours' counts and shares take in part of that weight.", "These states are calculated without spin–orbit coupling, which would split Hf 5d.", "The remaining notes are on the crystal's structure and ground state.", "r²SCAN puts the magnetic metals Cr, Fe and Co too low in energy beside many of their compounds, so one that has been made can seem unstable, most of all where that element is among its competing phases.", "r²SCAN can give a metal moments that are too large, or that the real one lacks, and can choose the wrong order."], "caution": "The crystal's structure or ground state is in some doubt; see the notes after the results.", "structure": {"cell": {"a": 8.856, "c": 3.004}, "sites": [["Hf", "4g", 0.178, 0.678, 0], ["Nb", "2a", 0, 0, 0], ["Fe", "2c", 0, 0.5, 0.5], ["Fe", "8j", 0.0645, 0.224, 0.5], ["B", "4g", 0.3826, 0.8826, 0]], "relaxed_in": "r²SCAN", "starting_structure": "a calculated one from the Alexandria database"}, "values": {"filled_shells": {"Hf 5d": {"electrons_per_atom": 3.1, "centre_eV": -2.71, "lower_mark_eV": -5.9, "upper_mark_eV": -0.9}, "Nb 4d": {"electrons_per_atom": 4.2, "centre_eV": -2.79, "lower_mark_eV": -4.4, "upper_mark_eV": -1.4}, "Fe 3d": {"electrons_per_atom": 6.9, "centre_eV": -1.92, "lower_mark_eV": -4.1, "upper_mark_eV": -0.6}, "B 2p": {"electrons_per_atom": 2.7, "centre_eV": -3.97, "lower_mark_eV": -6.1, "upper_mark_eV": -1.5}}, "states_at_the_fermi_level_per_eV_per_atom": 0.19, "mean_states_per_eV_per_atom_in_ranges_from_the_fermi_level": {"−1.5 to 0 eV": 1.21, "−0.3 to 0 eV": 0.32, "0 to 0.3 eV": 0.29, "0 to 1.5 eV": 0.66}, "shares_at_the_fermi_level_percent": {"Fe 3d": 63, "Hf 5d": 11, "B 2p": 6, "Nb 4d": 4, "the rest": 16}, "states_at_the_fermi_level_per_eV_per_atom_of_its_element": {"Hf 5d": 0.11, "Nb 4d": 0.071, "Fe 3d": 0.24, "B 2p": 0.056}}, "ground_state": {"method": "r²SCAN", "program": "our DFT code", "energy_above_hull_meV_per_atom": 194, "magnetic_order": "ferromagnetic", "kind_of_order_is_decided_in_this_method": false}, "notes_on_the_results": {"notes": ["Within 1.5 eV of the Fermi level the density of states, per eV and atom and averaged over about 0.1 eV, is highest (1.74) at −1.20 eV. Within 1.5 eV of the Fermi level it is lowest (0.19) at the Fermi level.", "The remaining notes are on the crystal's structure and ground state.", "The magnetic order is undecided, since the lowest states are too close to rank with confidence."]}, "run_times": {"this_property": ["Our DFT code, r²SCAN single point with density of states (20 atoms, 192 k-points, 1,408-point k-mesh for the density of states, spin-polarised): 3.6 min on 16 vCPUs (Intel Xeon)."]}}